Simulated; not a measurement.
{"material": "amorphous SiO₂/largely crystalline HfO₂ with an oxide layer of 75% Al and 25% Zr", "family": "dipole layers between amorphous silica and largely crystalline hafnia", "design": {"dopant": "Al", "codopant": "Zr", "share": 25}, "added_cations_1e14_per_cm2": {"Al": 5.44, "Zr": 1.81}, "method": "Learned potentials made this structure. NEP89 quenched the two films, and PET-MAD relaxed them, and then, with every mass set to 25 u, melted the middle of the stack at 5000 K, held it at 3200 K for 4.5 ps, cooled it to 1400 K in 9 ps and then to 100 K, and relaxed it. r²SCAN at 500 eV (PAW, Γ point, dipole correction) then relaxed it for up to 12 steps, towards 0.12 eV/Å. Atoms tagged 0 stayed where the potentials put them, and those tagged 2 moved as one body. The undoped stacks' and crystalline oxides' values were calculated beforehand in the DFT code, with the same PAW files. A threshold shift is the vacuum step of a blank, which is the same stack with a layer of HfO₂, less this stack's.", "check_against_measurements": "This method missed its check: for six elements, differences between mean shifts were 0.32 V off, where 0.25 was allowed and predicting no change gives 0.44. That supports a large change's direction, and not its size. The other quantities are unchecked. Measured with Al alone, in other stacks: +40 mV for each 10¹⁴/cm² (Suarez-Segovia et al., IEEE Electron Device Letters), and +0.12 V for 0.56 nm of its oxide (Zheng et al., IEEE Transactions on Electron Devices, 2022). No measured shift was compared for Zr.", "limits": "There is no silicon channel, gate metal or fixed charge, and the layer was put at the interface by hand. The potentials have no explicit long-range electrostatics. PET-MAD's energies favour large dipoles more than r²SCAN's do, so it probably exaggerates differences between layers. The slab's free faces can set its gap. The melt's height is fixed by an assumed volume for each oxide, which the added thickness mostly repeats.", "note": "This is one small glass. Its step scatters from glass to glass by 0.6 to 1.2 V, depending on the layer, so only the mean of many is a prediction. A state's shares are as the DFT code divides it among the atoms, and another division would give other shares.", "zero_of_the_shifts": "The blank only adds HfO₂ to HfO₂, which should shift nothing, yet its vacuum step lies 0.26 ± 0.05 V from that of the stack with no layer, for an unknown cause. So the zero of these shifts is unsure by about that much, and those from the blank were mostly more negative than the measured ones.", "threshold_shift_of_all_cells_V": {"mean": 0.137, "standard_error": 0.077, "cells": 126, "mean_from_the_stack_with_no_layer": 0.397}, "r2SCAN": {"vacuum_step_hafnia_less_silica_eV": -2.61, "slab_gap_eV": 3.534, "highest_filled_state_shares": {"O": 0.96, "Si": 0.04, "Hf": 0.0, "Zr": 0.0, "Al": 0.0}, "lowest_empty_state_shares": {"O": 0.38, "Si": 0.0, "Hf": 0.56, "Zr": 0.05, "Al": 0.0}, "threshold_shift_V": 1.555, "largest_force_left_eV_per_angstrom": 0.076, "dopants": {"Al": {"effective_coordination_number": 4.04, "oxygen_bond_angstrom": 1.781, "share_of_its_oxygens_on_Si": 0.24, "share_of_its_oxygens_on_Hf": 0.76}, "Zr": {"effective_coordination_number": 5.07, "oxygen_bond_angstrom": 2.063, "share_of_its_oxygens_on_Si": 0.27, "share_of_its_oxygens_on_Hf": 0.73}}, "Si_O_Si_bridges": 44, "oxygens_on_one_Si": 8, "O_O_bonds": 0}, "structure_from_the_learned_potentials": {"cell_angstrom": [10.5, 10.5, 29.0], "elements": "O Si O O O Si Si Si Si O O Si O O Si O O Si O O O Si O O O O O Si Si Si O O O O O Si O Si O Si O O O Si Si O O O Si Si O O Si O Si O O O O O O Si O O Si O O O O O O Si Hf O O Hf O Hf O Hf O O Hf O Hf O O O O O Hf Hf Hf O O Hf O O O Hf O Hf O Hf O O O O Hf Hf Hf Hf O Hf O O O Hf O O O O O Hf O Hf O O O O Hf O O O O Hf O O O O O Hf O O Zr Al O Al O O O Al Al O O Al O O Zr O Al O O O O", "tags": "000101101000011110101101111000110100010111000001100111101000011001010111222211211122221111112221221122221111221112222112212122111112211121222211111111111111111111111", "positions_angstrom": [[9.705, 2.914, 5.461], [5.353, 4.503, 6.872], [2.316, 9.972, 5.986], [6.521, 3.866, 10.917], [0.91, 6.389, 7.801], [6.541, 8.924, 14.612], [7.252, 9.701, 11.77], [0.956, 6.766, 6.202], [1.715, 7.357, 11.698], [6.154, 0.969, 8.067], [7.594, 1.298, 5.899], [10.492, 2.656, 8.611], [0.578, 3.699, 7.516], [7.462, 8.712, 10.494], [5.14, 1.255, 11.683], [2.078, 5.904, 12.239], [2.278, 10.146, 10.273], [9.18, 1.547, 6.237], [6.623, 0.613, 11.348], [6.654, 5.392, 6.492], [1.573, 3.4, 11.733], [3.539, 9.644, 11.126], [1.204, 1.643, 8.989], [0.548, 10.261, 13.138], [8.311, 6.85, 12.97], [5.285, 2.31, 12.838], [9.884, 4.813, 12.162], [7.882, 5.614, 7.498], [3.874, 9.891, 6.522], [2.011, 6.292, 8.987], [0.191, 7.529, 12.389], [6.362, 6.337, 10.082], [5.508, 2.968, 6.355], [4.108, 4.492, 11.793], [10.183, 0.298, 5.888], [0.75, 9.684, 6.451], [4.953, 0.424, 5.819], [7.674, 7.256, 9.791], [9.308, 1.839, 7.836], [2.602, 4.62, 11.386], [10.279, 0.043, 10.475], [6.532, 4.596, 13.781], [0.666, 5.363, 5.379], [6.073, 1.426, 6.501], [3.725, 6.947, 6.684], [9.153, 5.271, 6.653], [5.13, 4.514, 8.493], [2.316, 4.922, 9.782], [10.456, 3.406, 11.535], [10.303, 4.247, 6.194], [4.221, 5.457, 6.227], [10.027, 3.379, 9.969], [1.022, 0.09, 9.416], [8.711, 10.042, 12.468], [6.334, 4.742, 9.62], [3.804, 10.355, 8.086], [9.898, 2.035, 12.22], [2.442, 7.147, 5.748], [4.506, 8.368, 6.447], [0.769, 9.697, 8.084], [0.193, 8.203, 5.985], [9.484, 6.382, 11.984], [4.828, 9.661, 10.094], [7.91, 7.113, 8.148], [4.909, 0.551, 9.036], [1.468, 7.345, 10.102], [7.689, 4.542, 8.719], [4.639, 1.71, 10.141], [3.37, 6.848, 8.281], [4.018, 0.207, 12.242], [9.036, 6.644, 10.459], [10.068, 0.419, 12.045], [0.962, 6.533, 23.182], [0.954, 2.53, 21.614], [0.962, 5.056, 21.799], [4.46, 1.279, 23.195], [9.642, 9.008, 19.913], [1.017, 8.063, 19.451], [2.712, 5.382, 23.615], [0.844, 2.135, 19.537], [6.14, 3.527, 20.005], [4.152, 3.353, 17.912], [6.21, 3.942, 22.088], [6.212, 0.13, 23.621], [0.958, 1.276, 23.194], [7.958, 10.309, 21.8], [6.292, 8.898, 19.666], [1.754, 3.967, 19.298], [6.312, 6.379, 19.961], [9.94, 6.503, 19.705], [6.179, 4.911, 18.499], [5.976, 10.021, 17.75], [7.96, 6.532, 23.185], [4.457, 7.779, 21.607], [0.96, 10.311, 21.793], [7.272, 3.626, 15.712], [2.709, 2.572, 23.569], [7.955, 2.532, 21.609], [6.16, 0.976, 19.628], [9.482, 10.092, 17.996], [6.213, 7.822, 23.562], [7.959, 1.28, 23.193], [4.461, 10.307, 21.806], [2.71, 3.94, 22.093], [9.758, 3.692, 19.913], [2.625, 1.348, 19.788], [4.223, 5.743, 18.752], [5.994, 7.326, 14.798], [6.21, 9.194, 22.09], [9.709, 9.196, 22.079], [3.872, 2.114, 16.218], [9.42, 6.433, 16.712], [9.555, 1.083, 19.509], [4.461, 6.526, 23.19], [2.704, 7.825, 23.56], [9.702, 2.576, 23.571], [7.956, 7.782, 21.6], [2.719, 5.008, 17.492], [0.588, 1.739, 17.468], [9.711, 5.387, 23.613], [4.459, 5.056, 21.8], [4.46, 0.786, 17.728], [9.71, 7.827, 23.55], [4.658, 7.55, 19.499], [4.457, 2.528, 21.61], [2.709, 9.193, 22.085], [8.251, 5.594, 15.43], [2.667, 0.641, 15.757], [10.267, 10.172, 15.988], [3.382, 6.202, 16.133], [8.084, 7.391, 19.526], [9.711, 0.132, 23.61], [6.21, 5.38, 23.613], [7.361, 3.278, 17.783], [2.114, 3.458, 16.169], [7.785, 2.123, 19.384], [2.706, 0.13, 23.614], [7.956, 5.875, 18.17], [7.96, 5.059, 21.797], [0.962, 7.781, 21.596], [6.207, 2.573, 23.564], [9.708, 3.944, 22.094], [5.898, 5.201, 16.516], [8.723, 8.229, 17.684], [4.458, 2.026, 19.465], [0.266, 3.19, 16.402], [5.689, 2.434, 15.568], [7.229, 6.15, 14.111], [2.883, 8.619, 19.955], [7.737, 0.51, 17.729], [1.05, 9.621, 18.101], [1.308, 0.228, 16.668], [0.271, 5.032, 19.168], [8.111, 8.804, 14.928], [6.351, 9.141, 13.013], [5.015, 6.735, 16.221], [5.182, 8.005, 17.53], [0.04, 7.417, 15.443], [9.974, 8.959, 14.32], [0.056, 4.773, 17.327], [5.624, 3.931, 12.401], [9.199, 3.014, 15.629], [5.873, 9.847, 15.724], [1.568, 6.443, 18.481], [2.957, 8.361, 11.966]]}, "structure_after_r2SCAN": {"cell_angstrom": [10.5, 10.5, 29.0], "elements": "O Si O O O Si Si Si Si O O Si O O Si O O Si O O O Si O O O O O Si Si Si O O O O O Si O Si O Si O O O Si Si O O O Si Si O O Si O Si O O O O O O Si O O Si O O O O O O Si Hf O O Hf O Hf O Hf O O Hf O Hf O O O O O Hf Hf Hf O O Hf O O O Hf O Hf O Hf O O O O Hf Hf Hf Hf O Hf O O O Hf O O O O O Hf O Hf O O O O Hf O O O O Hf O O O O O Hf O O Zr Al O Al O O O Al Al O O Al O O Zr O Al O O O O", "tags": "000101101000011110101101111000110100010111000001100111101000011001010111222211211122221111112221221122221111221112222112212122111112211121222211111111111111111111111", "positions_angstrom": [[9.705, 2.914, 5.461], [5.353, 4.503, 6.872], [2.316, 9.972, 5.986], [6.503, 3.804, 10.877], [0.91, 6.389, 7.801], [6.558, 8.843, 14.499], [7.245, 9.698, 11.708], [0.956, 6.766, 6.202], [1.725, 7.339, 11.686], [6.154, 0.969, 8.067], [7.594, 1.298, 5.899], [10.492, 2.656, 8.611], [0.578, 3.699, 7.516], [7.476, 8.718, 10.438], [5.11, 1.231, 11.673], [2.06, 5.884, 12.239], [2.268, 10.13, 10.278], [9.18, 1.547, 6.237], [6.614, 0.63, 11.357], [6.654, 5.392, 6.492], [1.57, 3.384, 11.734], [3.536, 9.62, 11.111], [1.204, 1.643, 8.989], [0.549, 10.234, 13.076], [8.309, 6.837, 12.895], [5.185, 2.305, 12.82], [9.882, 4.797, 12.156], [7.882, 5.614, 7.498], [3.874, 9.891, 6.522], [2.011, 6.292, 8.987], [0.19, 7.51, 12.354], [6.389, 6.313, 10.11], [5.508, 2.968, 6.355], [4.1, 4.514, 11.772], [10.183, 0.298, 5.888], [0.75, 9.684, 6.451], [4.953, 0.424, 5.819], [7.685, 7.246, 9.776], [9.308, 1.839, 7.836], [2.588, 4.61, 11.374], [10.263, 0.044, 10.441], [6.574, 4.52, 13.678], [0.666, 5.363, 5.379], [6.073, 1.426, 6.501], [3.725, 6.947, 6.684], [9.153, 5.271, 6.653], [5.13, 4.514, 8.493], [2.294, 4.916, 9.78], [10.455, 3.392, 11.524], [10.303, 4.247, 6.194], [4.221, 5.457, 6.227], [10.025, 3.386, 9.963], [1.023, 0.089, 9.406], [8.7, 10.035, 12.418], [6.335, 4.727, 9.611], [3.804, 10.355, 8.086], [9.885, 2.022, 12.198], [2.442, 7.147, 5.748], [4.506, 8.368, 6.447], [0.769, 9.697, 8.084], [0.193, 8.203, 5.985], [9.494, 6.36, 11.934], [4.84, 9.656, 10.088], [7.91, 7.113, 8.148], [4.909, 0.551, 9.036], [1.47, 7.34, 10.099], [7.689, 4.542, 8.719], [4.605, 1.695, 10.142], [3.37, 6.848, 8.281], [4.013, 0.166, 12.24], [9.062, 6.636, 10.415], [10.058, 0.411, 12.007], [1.002, 6.388, 22.978], [0.993, 2.385, 21.41], [1.001, 4.911, 21.594], [4.5, 1.134, 22.991], [9.682, 8.876, 19.724], [1.053, 7.932, 19.247], [2.751, 5.237, 23.41], [0.898, 2.017, 19.326], [6.175, 3.393, 19.799], [4.183, 3.234, 17.685], [6.249, 3.797, 21.884], [6.252, -0.015, 23.417], [0.998, 1.13, 22.99], [7.998, 10.164, 21.596], [6.318, 8.766, 19.504], [1.805, 3.86, 19.131], [6.338, 6.245, 19.762], [9.984, 6.368, 19.51], [6.221, 4.788, 18.295], [6.003, 9.914, 17.614], [8.0, 6.386, 22.981], [4.496, 7.634, 21.403], [1.0, 10.166, 21.589], [7.362, 3.497, 15.521], [2.748, 2.427, 23.365], [7.995, 2.387, 21.405], [6.194, 0.849, 19.434], [9.514, 9.96, 17.804], [6.252, 7.676, 23.358], [7.999, 1.135, 22.989], [4.501, 10.162, 21.602], [2.75, 3.795, 21.889], [9.806, 3.565, 19.715], [2.674, 1.236, 19.606], [4.248, 5.617, 18.544], [6.029, 7.245, 14.673], [6.249, 9.048, 21.886], [9.749, 9.051, 21.875], [3.941, 1.988, 15.987], [9.494, 6.31, 16.558], [9.612, 0.964, 19.305], [4.5, 6.381, 22.986], [2.743, 7.679, 23.356], [9.742, 2.431, 23.367], [7.995, 7.636, 21.396], [2.746, 4.882, 17.271], [0.683, 1.641, 17.27], [9.751, 5.242, 23.408], [4.499, 4.91, 21.595], [4.498, 0.684, 17.547], [9.75, 7.682, 23.346], [4.686, 7.407, 19.304], [4.496, 2.383, 21.405], [2.748, 9.048, 21.881], [8.325, 5.487, 15.283], [2.73, 0.505, 15.578], [10.31, 10.084, 15.842], [3.413, 6.092, 15.938], [8.119, 7.25, 19.332], [9.751, -0.013, 23.406], [6.25, 5.235, 23.409], [7.427, 3.165, 17.592], [2.173, 3.344, 15.933], [7.832, 1.99, 19.175], [2.745, -0.015, 23.409], [8.01, 5.737, 17.994], [7.999, 4.914, 21.593], [1.002, 7.636, 21.392], [6.247, 2.428, 23.36], [9.748, 3.799, 21.89], [5.942, 5.112, 16.336], [8.756, 8.102, 17.511], [4.498, 1.923, 19.251], [0.349, 3.064, 16.171], [5.793, 2.297, 15.434], [7.258, 6.072, 14.019], [2.915, 8.472, 19.762], [7.775, 0.386, 17.567], [1.096, 9.512, 17.927], [1.372, 0.11, 16.499], [0.314, 4.902, 18.969], [8.121, 8.748, 14.836], [6.344, 9.079, 12.913], [5.037, 6.63, 16.057], [5.21, 7.894, 17.362], [0.069, 7.343, 15.303], [9.975, 8.878, 14.181], [0.131, 4.626, 17.128], [5.601, 3.893, 12.343], [9.276, 2.882, 15.419], [5.871, 9.767, 15.598], [1.59, 6.322, 18.26], [2.977, 8.326, 11.948]]}, "run_times": ["melt and quench of 2 cells with the learned potential PET-MAD, 64 runs (165 atoms): 2,112 to 6,407 s each on 4 vCPUs (AMD EPYC, Intel Xeon).", "r²SCAN relaxation, 128 runs (165 atoms): 99 to 1,020 s each on 16 vCPUs (AMD EPYC, Intel Xeon).", "HSE06 single point, 3 runs (165 atoms): 383 to 416 s each on 16 vCPUs (AMD EPYC)."]}